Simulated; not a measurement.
{"formula": "LiFePO4", "space_group": "Pnma", "property": "the band gap in LAK, TASK, mTASK or HLE17, semilocal stand-ins for a hybrid", "method": {"name": "a meta-GGA made for gaps, starting from the crystal as relaxed in r²SCAN+U (U = 2.5 eV on Fe)", "program": "VASP 6.6.1", "settings": {"functional": "mTASK"}, "run_in": "mTASK", "in_general": "Each meta-GGA is self-consistent on the ground state's structure and magnetic order, without spin–orbit coupling. In our tests against measured gaps, mean errors for s–p semiconductors and wide-gap insulators were: TASK +0.1 and −0.5 eV, mTASK +0.4 and +0.5, LAK −0.2 and −2.4, HLE17 −0.3 and −1.7, and r²SCAN −0.6 and −2.5. All were low for oxides with empty d shells, and TASK averaged −0.7 in oxides and fluorides. VASP gives the levels, and our own scripts find the band edges. Any check in GPAW calls Libxc through a wrapper of our own for LAK and HLE17, and makes some of its PAW files afresh."}, "structure": {"cell": {"a": 10.317, "b": 6.009, "c": 4.688}, "sites": [["Li", "4a", 0, 0, 0], ["Fe", "4c", 0.2186, 0.25, 0.4716], ["P", "4c", 0.4063, 0.25, 0.9169], ["O", "4c", 0.044, 0.25, 0.7102], ["O", "4c", 0.4051, 0.25, 0.2419], ["O", "8d", 0.1651, 0.5462, 0.2843]], "relaxed_in": "r²SCAN+U (U = 2.5 eV on Fe)", "starting_structure": "a measured one from the Crystallography Open Database"}, "values": {"band_gap_in_mTASK_in_eV": 2.43, "excess_of_the_least_direct_gap_over_the_band_gap_in_mTASK_in_eV": 0.02}, "notes_on_the_results": {"notes": ["Band gap in mTASK, by VASP, on the structure and in the magnetic order that r²SCAN+U gave: 2.43 eV, indirect, from the zone-boundary point k = (0, 0.5, 0.5) to a point near k = (0, 0, 0.28). The least direct gap is 2.45 eV, at the zone-boundary point k = (0, 0, 0.5). It has no U, but was started by a run in r²SCAN with one, in the ground state's filling of the d orbitals, and kept that filling. Here k is in the reciprocal axes of the conventional cell.", "Band gap in r²SCAN+U itself, by our DFT code in the ground state: 3.43 eV, indirect, from the zone-boundary point k = (0, 0.5, 0.5) to Γ.", "Moments within atomic spheres in mTASK: Fe 3.53 μB (r²SCAN+U has 3.46)."]}, "run_times": {"this_calculation": ["VASP, mTASK ground state and band-edge search, including its r²SCAN+U start (28 atoms, 36 k-points, spin-polarised): 34 min on 16 vCPUs (Intel Xeon)."]}}